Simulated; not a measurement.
{"material": "amorphous Hf₀.₇Al₀.₃O₁.₈₅ on GaAs", "family": "amorphous insulators on silicon, germanium and other cubic channels", "design": {"channel": "GaAs", "host": "Hf", "guest": "Al", "share": 0.3, "nitrogen": 0}, "what": "band alignment of amorphous Hf₀.₇Al₀.₃O₁.₈₅ and GaAs(001), as the mean of 10 stacks", "method": "A stack is periodic, with two abrupt interfaces on GaAs(001), and has no native oxide, interlayer, hydrogen or fixed charge. Both of the channel's faces end in Ga. The insulator has just enough extra anions to take the electrons of the faces' cut bonds. The insulator was melted and quenched between the faces by the learned potential PET-MAD, with every mass set to 25 u, under restraints that keep the channel whole, its back bonds free of anions, the anions apart and the film unpolarised. Then r²SCAN relaxed it for up to about eight steps at one k-point, with the channel's inner planes held, and lined up the two sides by the potentials at their atoms. The insulator's edges are medians over 6 cells of the glass alone, which PET-MAD quenched and r²SCAN relaxed. They are from PBE0 with 1/ε∞ of exact exchange, in one snapshot of PET-MAD's zero-point and 300 K vibrations. The channel's edges are HSE06's at r²SCAN's lattice, with the valence edge raised as spin–orbit coupling raises r²SCAN's. The code is our DFT code, but for the channel's lattice and spin–orbit shift and the glass's ε∞, which are VASP's. The optical permittivity is from r²SCAN in VASP.", "check_against_measurements": {"summary": "This method failed its check, against internal photoemission from one group on 12 channels and photoemission from seven groups on silicon. Between channels, a change in the insulator's conduction edge over the channel's valence edge was 0.68 eV off (root mean square), where 0.5 was allowed and predicting no change gives 0.70. A change of insulator was 0.69 eV off for electrons, against 0.64, and 0.87 for holes, against 0.92. Without silica, both were about twice as far off as predicting no change. Against internal photoemission, the conduction edges of insulators other than silica lay 0.5 eV too low on silicon, on average, and 0.5 eV too high on germanium. Barriers for holes were 0.7 eV too high on average, and Al₂O₃'s and HfO₂'s on silicon 0.9 to 2.3 eV too high. Nine of the alloy channels weren't compared, SiGe among them. The channel's gap, which the barrier for electrons subtracts, is unchecked, as are the density, the permittivity and the bonds.", "properties": {}}, "caveats": ["The potential feels no long-range field, and it sets where the ions near the interface end up, and so the interface's dipole. Melting eight pairs again in r²SCAN moved their mean barriers by up to 0.7 eV, and the standard errors leave that out.", "A stack has a gap if r²SCAN gives it over 0.3 eV at its one k-point. The others are averaged in, and the mean is unsound if they are the majority.", "By our own rule, a cell is partly crystallised if its cations' strongest Bragg peak is over half a perfect crystal's. Glassy ones have 0.15 to 0.4 of it, and some lie between.", "The hybrid's gaps of these glasses can miss those of real films by about 2 eV either way. Silica's is 9.9 eV against a measured 8.9 (Afanas'ev and Stesmans, 2000)."], "percent_of_stacks_with_a_gap": 100.0, "channel_gap_ev": 1.231, "values": {"electron_barrier_ev": 2.149, "hole_barrier_ev": 2.997, "insulator_gap_ev": 6.377, "density_g_cm3": 7.587, "optical_permittivity": 3.76}, "standard_errors_of_sampling": {"electron_barrier_ev": 0.131, "hole_barrier_ev": 0.105, "insulator_gap_ev": 0.143, "density_g_cm3": 0.048, "optical_permittivity": 0.027}, "standard_deviation_between_stacks_ev": 0.285, "with_the_glass_edges_from": {"r2scan": {"electron_barrier_ev": 1.39, "hole_barrier_ev": 1.971}, "hse06": {"electron_barrier_ev": 1.747, "hole_barrier_ev": 2.692}, "dielectric_dependent_pbe0_at_rest": {"electron_barrier_ev": 2.169, "hole_barrier_ev": 3.18}}, "partly_crystallised_but_counted_with_the_rest": {"stacks": "0 of 10", "cells_of_the_glass": "0 of 6"}, "definitions": "The barrier for holes is the channel's valence edge less the insulator's, and that for electrons is the insulator's conduction edge less the channel's. By our own rule, the glass's valence edge passes over one filled level for every 20 anions, which in oxides usually puts it 0.2 to 0.7 eV under the highest, and with nitrogen can put it further. Its conduction edge passes over up to as many empty levels that are spread over fewer than ten atoms.", "run_times": ["r²SCAN and HSE06 on the channel's crystal in our DFT code (8 atoms): 46 s on 16 vCPUs (Intel Xeon).", "melt, quench and vibrations of the glass with PET-MAD, 6 runs (114 atoms): 2,317 to 2,909 s each on 4 vCPUs (AMD EPYC).", "r²SCAN relaxation of the glass in our DFT code, 6 runs (114 atoms): 196 to 564 s each on 16 vCPUs (AMD EPYC, Intel Xeon).", "levels of the glass in our DFT code, once with HSE06 and twice with dielectric-dependent PBE0, 6 runs (114 atoms): 466 to 752 s each on 16 vCPUs (AMD EPYC).", "melt and quench of the insulator on the channel with PET-MAD, 10 runs (234 atoms): 671 to 1,952 s each on 16 vCPUs (AMD EPYC, Intel Xeon).", "r²SCAN relaxation of the stack in our DFT code, 10 runs (234 atoms): 262 to 529 s each on 16 vCPUs (AMD EPYC, Intel Xeon)."]}